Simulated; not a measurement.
{"material": "amorphous SiO₂/largely crystalline HfO₂ with an oxide layer of 75% Yb and 25% In", "family": "dipole layers between amorphous silica and largely crystalline hafnia", "design": {"dopant": "Yb", "codopant": "In", "share": 25}, "added_cations_1e14_per_cm2": {"In": 1.81, "Yb": 5.44}, "method": "Learned potentials made this structure. NEP89 quenched the two films, and PET-MAD relaxed them, and then, with every mass set to 25 u, melted the middle of the stack at 5000 K, held it at 3200 K for 4.5 ps, cooled it to 1400 K in 9 ps and then to 100 K, and relaxed it. r²SCAN in VASP at 420 eV (PAW, Γ point, dipole correction) then relaxed it for up to 12 steps, towards 0.12 eV/Å. Atoms tagged 0 stayed where the potentials put them, and those tagged 2 moved as one body. A threshold shift is the vacuum step of a blank, which is the same stack with a layer of HfO₂, less this stack's. The learned potential is poor for open 4f shells, so it melted Lu in place of Yb, and only the DFT relaxation tells the two apart. There Yb is trivalent, with its 4f electrons held in the core, so their levels are left out of the gap. Our DFT code has no PAW file of Eu, Gd or Yb with 4f in the core, so VASP calculated these cells. The undoped ones are our DFT code's.", "check_against_measurements": "This method missed its check: for six elements, differences between mean shifts were 0.32 V off, where 0.25 was allowed and predicting no change gives 0.44. That supports a large change's direction, and not its size. The other quantities are unchecked. No measured shift was compared for In. No measured shift was compared for Yb.", "limits": "There is no silicon channel, gate metal or fixed charge, and the layer was put at the interface by hand. The potentials have no explicit long-range electrostatics. PET-MAD's energies favour large dipoles more than r²SCAN's do, so it probably exaggerates differences between layers. The slab's free faces can set its gap. The melt's height is fixed by an assumed volume for each oxide, which the added thickness mostly repeats.", "note": "This is one small glass. Its step scatters from glass to glass by 0.6 to 1.2 V, depending on the layer, so only the mean of many is a prediction. A state's shares are of its weight inside VASP's PAW spheres, and another division would give other shares.", "zero_of_the_shifts": "The blank only adds HfO₂ to HfO₂, which should shift nothing, yet its vacuum step lies 0.26 ± 0.05 V from that of the stack with no layer, for an unknown cause. So the zero of these shifts is unsure by about that much, and those from the blank were mostly more negative than the measured ones. This layer's mean shift is negative from the blank and positive from the stack with no layer, so the calculation doesn't show which way it moves a threshold.", "threshold_shift_of_all_cells_V": {"mean": -0.165, "standard_error": 0.072, "cells": 125, "mean_from_the_stack_with_no_layer": 0.103}, "r2SCAN": {"vacuum_step_hafnia_less_silica_eV": -1.079, "slab_gap_eV": 3.449, "highest_filled_state_shares": {"O": 0.91, "Si": 0.0, "Hf": 0.03, "Yb": 0.06, "In": 0.0}, "lowest_empty_state_shares": {"O": 0.4, "Si": 0.02, "Hf": 0.08, "Yb": 0.1, "In": 0.4}, "threshold_shift_V": -0.529, "largest_force_left_eV_per_angstrom": 0.115, "dopants": {"In": {"effective_coordination_number": 3.8, "oxygen_bond_angstrom": 2.048, "share_of_its_oxygens_on_Si": 0.5, "share_of_its_oxygens_on_Hf": 0.5}, "Yb": {"effective_coordination_number": 5.49, "oxygen_bond_angstrom": 2.21, "share_of_its_oxygens_on_Si": 0.31, "share_of_its_oxygens_on_Hf": 0.69}}, "Si_O_Si_bridges": 42, "oxygens_on_one_Si": 12, "O_O_bonds": 0}, "structure_from_the_learned_potentials": {"cell_angstrom": [10.5, 10.5, 29.0], "elements": "O O O Si O Si O Si O O O Si Si O Si O Si O O Si O O O Si Si O O O Si Si O Si O Si O Si O Si O Si O O Si O Si O O O O Si O O O O O O O O O O Si O Si O Si O O O O O Si O Hf Hf O Hf O O O O O O Hf O Hf Hf O Hf O Hf O O O O O Hf Hf Hf O O Hf O Hf O O O O Hf Hf O O O Hf O O O Hf O O Hf O O O Hf O O O O O O Hf O Hf O O O Hf O O Hf O O Hf O O O O Yb Yb O In O Yb Yb O O O In Yb O O O O Yb", "tags": "11101001101000111110100100000011100101010110010010110101001111001000111022211212212212111122111211121212112121212212112221222121211121221212122111111111111111111111", "positions_angstrom": [[2.548, 5.742, 10.179], [2.963, 1.459, 11.452], [4.734, 0.246, 10.039], [3.048, 6.274, 8.652], [5.714, 5.695, 10.033], [3.704, 4.766, 6.187], [3.866, 1.414, 7.697], [3.486, 10.473, 11.038], [8.805, 0.478, 12.026], [5.513, 8.206, 5.572], [3.464, 6.373, 12.63], [8.765, 9.824, 6.505], [5.03, 0.634, 8.514], [2.208, 0.648, 5.748], [9.717, 9.778, 11.527], [8.903, 8.414, 11.42], [5.657, 7.134, 9.224], [7.452, 6.422, 11.841], [8.962, 1.82, 9.822], [8.962, 6.721, 6.696], [7.271, 5.812, 17.839], [8.94, 5.704, 7.976], [10.147, 10.12, 5.66], [2.428, 5.45, 11.803], [7.987, 1.631, 8.491], [7.657, 6.452, 5.725], [0.04, 3.918, 9.133], [5.44, 9.821, 7.622], [5.764, 9.775, 6.015], [8.961, 4.293, 8.772], [7.075, 2.288, 17.955], [7.346, 8.0, 11.538], [1.068, 1.504, 9.098], [3.611, 1.467, 6.097], [2.461, 5.691, 5.584], [0.395, 5.927, 14.103], [8.666, 0.412, 7.694], [6.399, 4.066, 13.932], [1.766, 6.825, 7.83], [1.11, 10.388, 9.239], [6.324, 6.992, 7.769], [8.031, 4.455, 10.119], [1.886, 2.409, 12.154], [6.371, 1.542, 8.564], [6.106, 6.777, 6.164], [0.552, 9.705, 12.571], [8.414, 3.063, 7.842], [5.112, 5.533, 5.761], [2.359, 9.808, 10.067], [1.471, 6.856, 6.222], [6.491, 8.182, 10.138], [10.303, 9.946, 10.049], [4.819, 0.511, 5.42], [2.569, 3.868, 12.245], [8.879, 8.308, 7.101], [6.36, 4.209, 12.281], [3.632, 4.993, 7.807], [3.628, 3.132, 5.774], [1.486, 1.65, 13.57], [4.289, 0.583, 15.308], [0.752, 0.22, 13.885], [3.717, 9.558, 12.322], [1.202, 9.896, 6.167], [1.726, 8.403, 5.687], [6.883, 5.148, 11.052], [1.096, 9.805, 7.771], [4.09, 7.516, 8.85], [7.354, 10.024, 5.688], [7.396, 5.014, 14.76], [0.46, 2.536, 11.398], [10.488, 2.438, 9.853], [10.402, 6.494, 5.954], [4.214, 9.411, 23.146], [9.471, 9.406, 23.158], [5.361, 0.658, 23.58], [3.248, 9.338, 19.486], [1.706, 2.295, 17.932], [0.435, 2.406, 21.761], [1.877, 6.098, 17.691], [5.686, 5.91, 21.761], [5.357, 4.16, 23.575], [1.76, 7.743, 19.788], [4.21, 5.907, 23.145], [8.217, 2.406, 21.575], [3.116, 2.518, 19.411], [1.552, 0.658, 22.043], [4.678, 9.481, 17.623], [5.834, 0.689, 18.27], [4.3, 7.626, 19.495], [8.587, 5.63, 19.331], [0.438, 9.408, 21.763], [8.212, 5.909, 21.574], [1.888, 0.628, 19.981], [7.158, 4.129, 19.922], [1.657, 6.745, 14.803], [1.547, 7.656, 22.039], [3.236, 9.671, 16.124], [0.559, 0.697, 18.455], [3.932, 8.142, 15.07], [2.921, 0.662, 23.519], [0.374, 7.56, 17.999], [0.114, 7.652, 23.573], [3.139, 5.892, 19.332], [5.356, 7.658, 23.576], [9.682, 8.165, 16.293], [7.03, 0.574, 19.938], [8.175, 0.658, 23.536], [8.497, 6.397, 15.725], [4.211, 2.407, 23.148], [1.991, 9.578, 17.757], [2.96, 5.904, 21.556], [1.724, 9.795, 14.784], [1.548, 4.156, 22.041], [2.966, 9.419, 21.558], [4.551, 5.9, 17.485], [5.692, 9.411, 21.766], [8.396, 2.37, 19.468], [9.76, 5.913, 17.453], [2.917, 4.159, 23.514], [9.469, 2.403, 23.158], [0.432, 5.905, 21.758], [9.614, 0.796, 19.857], [8.172, 7.658, 23.531], [6.802, 4.158, 22.057], [0.114, 4.155, 23.576], [9.612, 3.877, 18.989], [2.964, 2.406, 21.557], [4.911, 4.247, 14.665], [2.918, 7.66, 23.508], [7.322, 10.434, 15.225], [8.458, 9.32, 19.58], [9.574, 7.425, 19.535], [9.466, 5.904, 23.157], [6.88, 7.638, 15.845], [8.171, 4.157, 23.531], [8.221, 9.416, 21.575], [8.909, 10.03, 16.403], [0.118, 0.655, 23.578], [9.855, 0.413, 14.648], [6.806, 0.659, 22.06], [1.874, 4.2, 19.874], [5.691, 2.408, 21.767], [6.801, 7.659, 22.058], [7.068, 7.793, 19.858], [10.023, 9.456, 18.255], [6.656, 8.82, 12.712], [4.539, 2.317, 17.638], [5.951, 7.585, 17.983], [5.857, 4.144, 18.105], [4.333, 4.189, 19.53], [8.047, 1.153, 13.704], [2.569, 3.973, 15.956], [2.457, 8.133, 13.244], [3.494, 5.813, 15.572], [7.386, 9.684, 17.836], [0.016, 4.698, 15.108], [9.532, 6.791, 14.066], [3.975, 2.572, 15.579], [0.737, 4.206, 17.129], [4.338, 0.661, 19.599], [9.624, 1.275, 17.162], [0.952, 5.874, 12.501], [6.707, 2.501, 14.213], [5.942, 9.009, 14.556]]}, "structure_after_r2SCAN": {"cell_angstrom": [10.5, 10.5, 29.0], "elements": "O O O Si O Si O Si O O O Si Si O Si O Si O O Si O O O Si Si O O O Si Si O Si O Si O Si O Si O Si O O Si O Si O O O O Si O O O O O O O O O O Si O Si O Si O O O O O Si O Hf Hf O Hf O O O O O O Hf O Hf Hf O Hf O Hf O O O O O Hf Hf Hf O O Hf O Hf O O O O Hf Hf O O O Hf O O O Hf O O Hf O O O Hf O O O O O O Hf O Hf O O O Hf O O Hf O O Hf O O O O Yb Yb O In O Yb Yb O O O In Yb O O O O Yb", "tags": "11101001101000111110100100000011100101010110010010110101001111001000111022211212212212111122111211121212112121212212112221222121211121221212122111111111111111111111", "positions_angstrom": [[2.546, 5.745, 10.144], [2.994, 1.522, 11.398], [4.744, 0.239, 10.034], [3.048, 6.274, 8.652], [5.695, 5.707, 9.995], [3.704, 4.766, 6.187], [3.866, 1.414, 7.697], [3.497, 10.521, 11.036], [8.682, 0.477, 11.901], [5.513, 8.206, 5.572], [3.369, 6.455, 12.599], [8.765, 9.824, 6.505], [5.03, 0.634, 8.514], [2.208, 0.648, 5.748], [9.661, 9.819, 11.439], [8.941, 8.402, 11.314], [5.652, 7.148, 9.207], [7.419, 6.457, 11.79], [8.976, 1.833, 9.808], [8.962, 6.721, 6.696], [7.333, 5.961, 17.527], [8.94, 5.704, 7.976], [10.147, 10.12, 5.66], [2.392, 5.486, 11.755], [7.987, 1.631, 8.491], [7.657, 6.452, 5.725], [0.04, 3.918, 9.133], [5.44, 9.821, 7.622], [5.764, 9.775, 6.015], [8.961, 4.293, 8.772], [7.081, 2.424, 17.617], [7.376, 8.029, 11.455], [1.097, 1.521, 9.078], [3.611, 1.467, 6.097], [2.461, 5.691, 5.584], [0.283, 5.995, 13.909], [8.666, 0.412, 7.694], [6.344, 4.149, 13.846], [1.766, 6.825, 7.83], [1.12, 10.405, 9.227], [6.324, 6.992, 7.769], [8.03, 4.463, 10.11], [1.912, 2.466, 12.106], [6.371, 1.542, 8.564], [6.106, 6.777, 6.164], [0.5, 9.826, 12.477], [8.414, 3.063, 7.842], [5.112, 5.533, 5.761], [2.344, 9.832, 10.104], [1.471, 6.856, 6.222], [6.507, 8.207, 10.07], [10.282, 9.984, 9.98], [4.819, 0.511, 5.42], [2.593, 3.917, 12.203], [8.879, 8.308, 7.101], [6.316, 4.236, 12.2], [3.632, 4.993, 7.807], [3.628, 3.132, 5.774], [1.528, 1.723, 13.525], [4.195, 0.714, 15.005], [0.695, 0.34, 13.786], [3.742, 9.632, 12.338], [1.202, 9.896, 6.167], [1.726, 8.403, 5.687], [6.869, 5.173, 11.003], [1.096, 9.805, 7.771], [4.09, 7.516, 8.85], [7.354, 10.024, 5.688], [7.4, 5.048, 14.642], [0.471, 2.54, 11.375], [10.501, 2.439, 9.831], [10.402, 6.494, 5.954], [4.307, 9.548, 22.784], [9.564, 9.543, 22.796], [5.454, 0.794, 23.218], [3.322, 9.473, 19.168], [1.739, 2.39, 17.61], [0.528, 2.542, 21.399], [1.947, 6.262, 17.352], [5.779, 6.046, 21.399], [5.45, 4.297, 23.213], [1.824, 7.87, 19.456], [4.303, 6.044, 22.783], [8.31, 2.543, 21.213], [3.182, 2.65, 19.063], [1.645, 0.794, 21.681], [4.725, 9.616, 17.296], [5.884, 0.825, 17.942], [4.36, 7.774, 19.186], [8.645, 5.766, 19.027], [0.531, 9.544, 21.401], [8.305, 6.046, 21.212], [1.967, 0.775, 19.646], [7.238, 4.253, 19.563], [1.517, 6.854, 14.607], [1.64, 7.793, 21.677], [3.221, 9.814, 15.893], [0.604, 0.816, 18.187], [3.817, 8.236, 14.88], [3.014, 0.799, 23.156], [0.423, 7.701, 17.698], [0.207, 7.789, 23.211], [3.223, 6.025, 18.992], [5.45, 7.795, 23.214], [9.571, 8.295, 16.038], [7.102, 0.73, 19.586], [8.268, 0.795, 23.174], [8.445, 6.515, 15.525], [4.304, 2.544, 22.786], [2.026, 9.713, 17.51], [3.053, 6.041, 21.194], [1.599, 9.871, 14.698], [1.641, 4.292, 21.678], [3.059, 9.555, 21.196], [4.582, 6.035, 17.232], [5.785, 9.547, 21.404], [8.474, 2.46, 19.079], [9.819, 6.065, 17.209], [3.01, 4.296, 23.152], [9.562, 2.54, 22.796], [0.525, 6.042, 21.396], [9.692, 0.899, 19.601], [8.265, 7.795, 23.169], [6.895, 4.295, 21.695], [0.207, 4.291, 23.213], [9.667, 4.01, 18.685], [3.057, 2.542, 21.195], [4.881, 4.42, 14.56], [3.011, 7.796, 23.146], [7.233, 10.515, 15.058], [8.535, 9.431, 19.255], [9.64, 7.581, 19.234], [9.559, 6.041, 22.795], [6.793, 7.714, 15.564], [8.264, 4.294, 23.169], [8.314, 9.552, 21.213], [8.879, 10.178, 16.169], [0.211, 0.792, 23.216], [9.78, 0.622, 14.483], [6.899, 0.796, 21.698], [1.939, 4.345, 19.483], [5.784, 2.545, 21.405], [6.894, 7.796, 21.696], [7.152, 7.902, 19.539], [10.079, 9.598, 17.915], [6.707, 8.93, 12.573], [4.547, 2.444, 17.333], [5.988, 7.719, 17.695], [5.91, 4.278, 17.758], [4.398, 4.309, 19.201], [7.896, 1.244, 13.524], [2.489, 4.126, 15.673], [2.336, 8.236, 13.118], [3.414, 5.976, 15.378], [7.398, 9.774, 17.57], [-0.105, 4.786, 14.917], [9.436, 6.878, 13.832], [3.867, 2.697, 15.319], [0.732, 4.327, 16.901], [4.408, 0.786, 19.267], [9.533, 1.445, 17.043], [0.873, 5.851, 12.338], [6.562, 2.566, 14.121], [5.831, 9.113, 14.336]]}, "run_times": ["melt and quench of 2 cells with the learned potential PET-MAD, 64 runs (164 atoms): 4,088 to 6,541 s each on 4 vCPUs (AMD EPYC).", "r²SCAN relaxation in VASP, 127 runs (164 atoms): 902 to 9,894 s each on 16 vCPUs (AMD EPYC, Intel Xeon).", "HSE06 single point in VASP, 4 runs (164 atoms): 1,234 to 2,274 s each on 16 vCPUs (AMD EPYC).", "r²SCAN relaxation in VASP, with no result as it passed its time limit: 24,004 s on 16 vCPUs (AMD EPYC)."]}